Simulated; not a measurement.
{"formula": "CuGa2AsS2", "space_group": "I-4m2", "property": "phonon spectrum", "method": {"name": "harmonic phonons by finite displacements in r²SCAN", "program": "The DFT code for the forces and phonopy 4.13 for the dynamical matrices, with our own scripts for the force constants, their interpolation and the sums", "known_error": "In our tests of r²SCAN on insulators without moments, the highest optical frequency at Γ, without any longitudinal shift, was typically 1.3% from the measured one (91 crystals) and the entropy at 298 K 1.2% (62), with nine in ten within about 6 and 4%, but one soft polar mode was 30% too low. Those tests had phonopy's usual interpolation, and not this one, which hasn't been tested against measurement. It's least sure for the softest sound waves, which it can make too stiff or too soft, and so for the displacements, above all in layers, chains or molecules."}, "notes": ["The force constants are from frozen waves at 4 distinct wavevectors, on a superlattice that is at least 7 Å across.", "The LO–TO splitting is from Born charges and ε∞ found by perturbation theory with r²SCAN.", "On a superlattice under 10 Å across the displacements may be off by 5% or more, since it has few of the long waves on which they rest.", "The sums over the modes are given whether or not the crystal survives to each temperature, and leave out anharmonicity and thermal expansion.", "An instability between the calculated wavevectors could be missed, as could a weak one to a uniform strain.", "The Debye temperature is that of a Debye spectrum with the same mean frequency, and can lie far from the usual one, which rests on the sound waves.", "Wavevectors q are in the reciprocal axes of the conventional cell.", "The remaining notes are on the crystal's structure and ground state.", "r²SCAN puts Cu's and Ag's filled d levels too high, so such a compound's gap is typically 0.6 to 1.1 eV too narrow, and can close."], "structure": {"cell": {"a": 3.841, "c": 16.24}, "sites": [["Cu", "2a", 0, 0, 0], ["Ga", "4e", 0, 0, 0.3393], ["As", "2c", 0, 0.5, 0.25], ["S", "4f", 0, 0.5, 0.5782]], "relaxed_in": "r²SCAN", "starting_structure": "a calculated one, made by putting other elements into a structure from the Materials Project or the Crystallography Open Database and relaxing it with the learned potential PET-OMat"}, "values": {"has_imaginary_modes": false, "highest_frequency_cm-1": 349, "optical_frequencies_at_gamma_cm-1": [74, 74, 85, 85, 133, 192, 243, 243, 260, 274, 274, 303, 303, 305, 349], "frequencies_at_zone_boundary_cm-1": {"q = (0, 0, 1)": [52, 52, 63, 63, 84, 84, 88, 99, 184, 243, 243, 270, 275, 275, 304, 304, 330, 347], "q = (1/2, 0, 1/2)": [62, 67, 70, 80, 92, 99, 140, 178, 206, 248, 252, 267, 274, 288, 296, 312, 314, 345], "q = (1/2, 1/2, 0)": [79, 92, 98, 100, 105, 108, 164, 190, 242, 246, 250, 269, 290, 297, 307, 308, 310, 332]}, "dispersion_cm-1": {"(ζ, 0, 0)": {"ζ = 0": [0, 0, 0, 74, 74, 85, 85, 133, 192, 243, 249, 260, 274, 286, 303, 305, 327, 349], "ζ = 1/4*": [47, 66, 71, 83, 87, 95, 113, 151, 192, 246, 248, 274, 274, 283, 300, 305, 326, 342], "ζ = 1/2*": [63, 65, 76, 80, 82, 103, 140, 178, 207, 248, 251, 268, 274, 289, 296, 308, 317, 345], "ζ = 3/4*": [55, 56, 61, 63, 85, 105, 129, 148, 195, 246, 255, 271, 274, 277, 300, 302, 324, 345], "ζ = 1": [52, 52, 63, 63, 84, 84, 88, 99, 184, 243, 243, 270, 275, 275, 304, 304, 330, 347]}, "(ζ, ζ, 0)": {"ζ = 0": [0, 0, 0, 74, 74, 85, 85, 133, 192, 243, 249, 260, 274, 286, 303, 305, 327, 349], "ζ = 1/8*": [43, 46, 69, 76, 83, 91, 107, 137, 190, 246, 254, 259, 274, 286, 299, 312, 326, 342], "ζ = 1/4*": [68, 70, 76, 91, 106, 116, 148, 148, 196, 248, 264, 267, 274, 285, 296, 317, 318, 334], "ζ = 3/8*": [76, 82, 84, 97, 112, 123, 159, 180, 220, 248, 262, 269, 284, 290, 300, 310, 315, 332], "ζ = 1/2": [79, 92, 98, 100, 105, 108, 164, 190, 242, 246, 250, 269, 290, 297, 307, 308, 310, 332]}, "(0, 0, ζ)": {"ζ = 0": [0, 0, 0, 74, 74, 85, 85, 134, 192, 243, 243, 260, 274, 274, 303, 303, 329, 349], "ζ = 1/4*": [16, 16, 25, 73, 73, 85, 85, 131, 191, 243, 243, 262, 274, 274, 304, 304, 329, 349], "ζ = 1/2*": [32, 32, 49, 71, 71, 84, 84, 124, 187, 243, 243, 265, 274, 274, 304, 304, 329, 348], "ζ = 3/4*": [45, 45, 67, 67, 72, 84, 84, 112, 185, 243, 243, 269, 275, 275, 304, 304, 330, 347], "ζ = 1": [52, 52, 63, 63, 84, 84, 88, 99, 184, 243, 243, 270, 275, 275, 304, 304, 330, 347]}}, "density_of_states": {"bin_width_cm-1": 20, "percent_of_modes": [0, 1, 3, 12, 12, 7, 3, 3, 3, 3, 3, 1, 9, 13, 10, 11, 5, 3]}, "mean_frequency_cm-1": 200, "mean_frequency_by_element_cm-1": {"Cu": 113, "Ga": 178, "As": 197, "S": 267}, "debye_temperature_of_the_mean_frequency_K": 384, "widest_gap_cm-1": 0, "zero_point_energy_meV_per_atom": 37.2, "vibrational_free_energy_meV_per_atom": {"50 K": 37, "100 K": 33, "200 K": 16, "298 K": -11, "600 K": -136, "1000 K": -361}, "vibrational_entropy_J_per_K_mol_atoms": {"50 K": 3.4, "100 K": 10.1, "200 K": 22.1, "298 K": 30.8, "600 K": 47.4, "1000 K": 60.0}, "isochoric_heat_capacity_J_per_K_mol_atoms": {"50 K": 6.4, "100 K": 13.5, "200 K": 20.5, "298 K": 22.8, "600 K": 24.4, "1000 K": 24.7}, "isochoric_specific_heat_at_298_K_J_per_g_K": 0.399, "mean_on_site_force_constant_N_per_m": {"Cu": 59, "Ga": 164, "As": 206, "S": 146}, "rms_displacement_along_one_axis_at_298_K_Å": {"Cu": 0.122, "Ga": 0.094, "As": 0.088, "S": 0.09}, "rms_displacement_along_one_axis_at_0_K_Å": {"Cu": 0.053, "Ga": 0.043, "As": 0.04, "S": 0.049}, "rms_displacement_by_axis_at_298_K_Å": {"Cu": {"c": 0.124, "perpendicular to c": 0.121}, "Ga": {"c": 0.095, "perpendicular to c": 0.093}, "As": {"c": 0.088, "perpendicular to c": 0.089}, "S": {"c": 0.091, "perpendicular to c": 0.09}}}, "ground_state": {"method": "r²SCAN", "program": "dft", "energy_above_hull_meV_per_atom": 39, "magnetic_order": "none"}, "notes_on_the_results": {"notes": ["For the interpolation, each force constant, apart from the dipoles' part, which is summed by Ewald's method, is shared among its pair's periodic images, with weights that fall as the seventh power of their distance, and the shares are then adjusted to meet Born and Huang's conditions of rotational invariance and zero stress. That leaves the modes at the superlattice's own wavevectors as they were calculated.", "The optical frequencies at Γ are without the shift of the longitudinal modes, which takes none above the highest.", "The zone's boundary is listed only where a wave doubles the cell. The softest mode there has 45% of its kinetic energy on Ga, 35% on As and 13% on Cu, and moves the atoms mostly perpendicular to c. As moves furthest.", "The spectrum has no gap wider than 6 cm⁻¹.", "The dispersion's lines are in the reciprocal axes of the conventional cell, and run from Γ up to the wave that doubles the primitive cell. A point with * is interpolated, which is least sure for the lowest branches, and can make a real mode imaginary, or an imaginary one real. At ζ = 0 the longitudinal modes have their shift for that direction. On a superlattice under 10 Å across, a low mode with * can be off by half or more, as one was in our test of HfVGe."]}, "run_times": {"this_property": ["r²SCAN single point (6 atoms, 512 k-points): 18 s on 4 vCPUs (AMD EPYC).", "r²SCAN single point, 28 runs: from 13 s (6 atoms, 512 k-points) to 30 s (12 atoms, 256 k-points) on 16 vCPUs (AMD EPYC), summing to 11 min.", "r²SCAN DFPT permittivity and Born charges with their ground state (6 atoms, 400 k-points, further k-points of its own for the field's response): 25 s on 16 vCPUs (AMD EPYC).", "phonopy, phonon spectrum and thermal properties from given force constants (6 atoms): 2 s on 4 vCPUs (AMD EPYC).", "phonopy, phonon spectrum and thermal properties from given force constants (6 atoms): 7 s on 1 vCPU (Intel Xeon).", "phonopy, phonon density of states from given force constants (6 atoms): 3 s on 1 vCPU (Intel Xeon).", "phonopy, phonon dispersion from given force constants (6 atoms): 1 s on 1 vCPU (Intel Xeon).", "Together these used 2.9 vCPU-hours."]}}